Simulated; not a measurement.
{"formula": "DyWO4Br", "space_group": "P-1", "property": "Bader charges", "method": {"name": "r²SCAN, with Bader's analysis of the density", "program": "our DFT code", "known_error": "In our tests on ten compounds of lanthanides with 4f in the core, our DFT code's charge on the lanthanide was 0.03 to 0.08 e higher than VASP's, and no other element's differed by more."}, "notes": ["Sites are numbered by element in the order of the structure's list, and are given only where an element's atoms differ by 0.05 e or more.", "A Bader charge is not an oxidation state: in a salt it's usually smaller, and in an alloy it also counts how the atoms share the space.", "Our own script averages the atoms' charges, and gives any maximum of the density on a bond between two like atoms of a non-metal or metalloid to those atoms.", "The values leave out spin–orbit coupling.", "The remaining notes are on the crystal's structure and ground state.", "Dy is calculated as trivalent, with its 4f electrons held in the core, so their moment and levels are left out. Its PAW file is pslibrary's, regenerated with an added f projector that was set by agreement with VASP.", "The gap in r²SCAN is usually too narrow, but the 4f levels that are left out, above all Pr's and Tb's, can really lie inside a wide gap, and make the real one narrower still.", "The ground state's values with spin–orbit coupling are our DFT code's without it, plus the changes that VASP finds in r²SCAN, since our DFT code can't add it with our PAW files that hold 4f electrons in the core."], "values": {"mean_charges_e": {"Dy": 2.26, "W": 3.01, "O": -1.14, "Br": -0.7}, "charges_of_unlike_sites_e": {"Dy1": 2.3, "Dy2": 2.22, "O1": -1.22, "O2": -1.14, "O3": -1.21, "O4": -1.1, "O5": -1.14, "O6": -1.11, "O7": -1.1, "O8": -1.11}, "mean_basin_volumes_Å3": {"Dy": 14.0, "W": 11.1, "O": 16.0, "Br": 35.4}}, "structure": {"cell": {"a": 6.946, "b": 7.236, "c": 10.87, "alpha": 102.79, "beta": 108.23, "gamma": 94.82}, "sites": [["Dy", "2i", 0.1227, 0.3372, 0.2346], ["Dy", "2i", 0.1653, 0.1045, 0.732], ["W", "2i", 0.2251, 0.8165, 0.1328], ["W", "2i", 0.2679, 0.5865, 0.6253], ["O", "2i", 0.0925, 0.0095, 0.1836], ["O", "2i", 0.1453, 0.6311, 0.198], ["O", "2i", 0.157, 0.7806, 0.7025], ["O", "2i", 0.1539, 0.7364, 0.9571], ["O", "2i", 0.1612, 0.5031, 0.4474], ["O", "2i", 0.2285, 0.3964, 0.697], ["O", "2i", 0.4657, 0.3471, 0.3334], ["O", "2i", 0.5062, 0.1124, 0.796], ["Br", "2i", 0.2367, 0.9911, 0.4787], ["Br", "2i", 0.3136, 0.2796, 0.0181]], "relaxed_in": "r²SCAN", "starting_structure": "a calculated one from the Materials Project"}, "ground_state": {"method": "r²SCAN", "program": "our DFT code", "energy_above_hull_meV_per_atom": 0, "magnetic_order_without_4f_moments": "none"}, "run_times": {"this_property": ["Our DFT code, r²SCAN single point with Bader charges (28 atoms, 84 k-points): 43 s on 16 vCPUs (AMD EPYC)."]}}